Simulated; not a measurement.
{"formula": "Rb3Cr(OH)6", "space_group": "R-3c", "property": "relaxed structure and formation energy", "method": {"name": "r²SCAN+U (U = 1 eV on Cr)", "program": "dft", "known_error": "On oxides and halides with a U in our tests, it missed measured formation enthalpies by 0.03 eV per atom and volumes by 1% on average. Its competing phases and elements may have used one too. Put on one zero, their energies agreed within 0.13 meV per atom in nine of ten, but about one magnetic run in fifty ended in another state."}, "notes": ["A learned potential took the relaxation's first steps, and DFT finished it. No distortion of lower symmetry was looked for, except any that an order of spins or orbitals brings, so the crystal may be unstable against one.", "The hull is built from a list of measured and predicted phases of these elements, in the same method. Most of those were relaxed by a learned potential and then loosely by DFT, which in a few left the potential's cell as it was.", "The energies of the metals with a U, and of O₂, F₂ and Cl₂, each have a shift that is fitted to measured formation enthalpies.", "The formation energy leaves out zero-point energy, which matters with so much hydrogen.", "The formation energy is relative to bcc Rb, Cr's fitted energy, O₂'s fitted energy and H₂ molecules.", "The relaxed crystal is itself among the listed phases, one from the Materials Project.", "In our tests on oxides, the gap in r²SCAN with a U missed measured ones by 0.5 eV on average, and was about as often too wide as too narrow.", "r²SCAN+U can choose the wrong magnetic order, or give one to a crystal that really has none."], "caution": "Some of these results are doubtful; see the notes after them.", "values": {"formation_energy_eV_per_atom": -1.538, "energy_above_hull_meV_per_atom": 0, "band_gap_eV": 3.14, "gap_is_direct": false, "least_direct_gap_eV": 3.18, "density_g_per_cm3": 3.36, "volume_Å3_per_atom": 12.69, "magnetic_order": "antiferromagnetic", "kind_of_order_is_decided_in_this_method": true, "net_moment_μB_per_formula_unit": 0.0, "dimensions_of_bonding": 3, "is_polar": false, "nearest_neighbours_Å": {"O–H": 0.96, "Cr–O": 2.02, "Rb–O": 2.85}, "neighbours": {"Rb": "8 O at 2.85 to 3.14 Å", "Cr": "6 O at 2.02 Å [CrO₆ octahedron]", "O": "1 H at 0.96 Å, 1 Cr at 2.02 Å and 4 Rb at 2.85 to 3.14 Å", "H": "1 O at 0.96 Å, facing 1 O at 2.60 Å (O–H···O 129°)"}, "shortest_distances_of_other_pairs_Å": {"Rb–Cr": 3.63, "Rb–Rb": 3.87}, "lowest_mixture_of_other_formulas": [{"formula": "RbOH·H2O", "space_group": "Cmc2_1", "share_of_atoms": 0.625, "formation_energy_eV_per_atom": -1.341, "structure_is_from": "the Materials Project"}, {"formula": "RbCr3O5", "space_group": "C2/m", "share_of_atoms": 0.188, "formation_energy_eV_per_atom": -2.261, "structure_is_by_analogy": true}, {"formula": "RbOH", "space_group": "Cmc2_1", "share_of_atoms": 0.188, "formation_energy_eV_per_atom": -1.457, "structure_is_from": "the Materials Project"}], "energy_above_that_mixture_meV_per_atom": -2}, "structure": {"cell": {"a": 11.123, "c": 11.375}, "sites": [["Rb", "18e", 0.3731, 0, 0.25], ["Cr", "6b", 0, 0, 0], ["O", "36f", 0.0087, 0.1506, 0.3948], ["H", "36f", 0.0552, 0.1447, 0.3255]], "relaxed_in": "r²SCAN+U (U = 1 eV on Cr)", "before_relaxation": {"source": "a calculated one from the Materials Project", "space_group": "R-3c", "cell": {"a": 11.303, "c": 11.911}, "sites": [["Rb", "18e", 0.3761, 0, 0.25], ["Cr", "6b", 0, 0, 0], ["O", "36f", 0.0059, 0.1505, 0.3989], ["H", "36f", 0.0461, 0.1416, 0.3294]]}}, "notes_on_the_results": {"notes": ["Learned potentials relaxed some other structures of this formula and put them higher, and DFT didn't calculate them, so one may still be lower.", "Occupations of the d shells' natural orbitals, out of 1 for each spin, with U = 1 eV on Cr: Cr, majority 0.98 × 3, 0.30 × 2 and minority 0.23 × 2, 0.08 × 2, 0.06.", "The band gap is indirect, from the zone-boundary point k = (0, 1, 0.5) to Γ. The least direct gap lies at Γ. Here k is in the reciprocal axes of the conventional cell."]}, "run_times": {"relaxation_and_ground_state": ["The learned potential PET-OMat, first guess at the structure, which DFT may not use (32 atoms): 13 s on 4 vCPUs (AMD EPYC).", "r²SCAN+U single point, 4 runs (32 atoms, spin-polarised): from 14 s (20 k-points, light settings) to 20 s (32 k-points, light settings) on 4 vCPUs (AMD EPYC), summing to 70 s.", "r²SCAN+U single point, 7 runs (spin-polarised): from 7 s (32 atoms, 3×3×3 k-mesh, light settings) to 19 s (32 atoms, 5×5×5 k-mesh) on 16 vCPUs (AMD EPYC), summing to 92 s.", "r²SCAN+U relaxation (32 atoms, 3×3×3 k-mesh, spin-polarised, 7 steps): 13 s on 16 vCPUs (AMD EPYC).", "r²SCAN+U single point (32 atoms, 3×3×3 k-mesh, light settings): 11 s on 4 vCPUs (AMD EPYC).", "r²SCAN+U single point with band energies, 2 runs (32 atoms, 5×5×5 k-mesh, spin-polarised): 21 s (bands at 21 k-points) and 28 s (bands at 53 k-points) on 16 vCPUs (AMD EPYC).", "Together these used 47 vCPU-minutes."]}}